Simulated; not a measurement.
{"formula": "BaAgAu4", "space_group": "F-43m", "property": "optical response and colour of a metal", "method": {"name": "r²SCAN", "program": "dft", "known_error": "In our tests on 21 metals, its reflectance near 633 nm missed the measured one by 4 percentage points in the median, but by 19 to 28 in copper, TiN and AuAl₂, and in an earlier test by 38 in VN."}, "notes": ["The spectrum is that of independent particles, without local fields or spin–orbit coupling. The free electrons' damping isn't calculated, but taken as 0.1 eV. The transitions between bands are smeared by 0.1 eV, and their lifetimes, which would smooth peaks and dips, are left out.", "A reflectance is a flat surface's at normal incidence, and the colour is that of its mirror reflection in daylight. They and ε are means over polarisations. The film is free-standing and has that mean ε, and the sunlight is AM1.5G. The sphere is far smaller than the wavelength, and a value for a range is a mean over photon energy. The dip is the lowest clear local minimum from 390 to 750 nm, and its place is only rough.", "r²SCAN puts the filled d bands of Au too high, so any transitions from them begin too low, in a true metal by some tenths of an eV.", "The lowest plasmon is taken as the first energy at which ε₁ rises through zero with an ε₂ under 2, or under 5 if that zero is sharp. The strongest peak of energy loss can lie far higher. Over 8 eV ε₁ often grazes zero, so the plasmon can be many eV wide, and another zero could have counted. Its energy hasn't been tested against measurement."], "structure": {"cell": {"a": 8.036}, "sites": [["Ba", "4a", 0, 0, 0], ["Ag", "4c", 0.25, 0.25, 0.25], ["Au", "16e", 0.6239, 0.6239, 0.6239]], "relaxed_in": "r²SCAN", "starting_structure": "a calculated one from the Alexandria database"}, "values": {"unscreened_plasma_energy_of_free_electrons_eV": 4.19, "lowest_plasmon_eV": 9.32, "interband_onset_eV": null, "reflectance_percent": {"450 nm": 50, "550 nm": 47, "633 nm": 64, "650 nm": 66}, "permittivity_at_633_nm": {"ε1": -8.4, "ε2": 11}, "dip_in_reflectance": {"wavelength_nm": 490, "reflectance_percent": 45}, "interband_ε2": {"0.5 eV": 56, "0.75 eV": 34, "1 eV": 30, "1.25 eV": 28, "1.5 eV": 30, "2 eV": 9.7, "3 eV": 8.2, "5 eV": 4.1}, "plasmonic_quality_−ε1/ε2_at_633_nm": 0.8, "colour_CIELAB": {"L*": 77, "a*": 11, "b*": 3, "C*": 11}, "sunlight_absorbed_by_an_opaque_piece_percent": 39, "daylight_through_a_10_nm_film_percent": 40, "absorption_of_a_small_sphere_in_water_um2_per_um3": {"400 to 700 nm": 26, "700 to 1350 nm": 4.9}, "mean_interband_ε2_from_800_to_2500_nm": 33}, "ground_state": {"method": "r²SCAN", "program": "dft", "energy_above_hull_meV_per_atom": 82, "magnetic_order": "none"}, "notes_on_the_results": {"notes": ["The mean ε₁ first rises through zero at 3.53 eV, but with an ε₂ of 6.4 that is too damped to count as a plasmon. The lowest zero that is sharp, or has little loss, is the plasmon at 9.32 eV.", "Up to 8 eV, the mean ε₂ of the transitions between bands has local peaks of 11 at 2.6 eV and 4.9 at 7.6 eV. It is already over 1 at 0.3 eV, the lowest energy that is looked at, so no onset is given. A clear window, in which it stays under 1 just above the plasmon, is looked for only where the plasmon lies under 5 eV.", "Between 0.5 and 5 eV, a small sphere of it in water absorbs with its most prominent peak at 4.80 eV, where its cross-section for each volume is 82 μm² per μm³ and ε is −0.73 + 4.5i. The sphere's plasmon needs ε₁ near −3.5 and a small ε₂."]}, "run_times": {"this_property": ["r²SCAN single point with independent-particle optics (6 atoms, 8×8×8 k-mesh, 97 bands, k·p interpolation between the k-points): 37 s on 4 vCPUs (AMD EPYC)."]}}